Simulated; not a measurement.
{"material": "amorphous Ga₂Si₂O₇ on InGaAs₂", "family": "amorphous insulators on silicon, germanium and other cubic channels", "design": {"channel": "InGaAs2", "host": "Si", "guest": "Ga", "share": 0.5, "nitrogen": 0}, "what": "one cell of amorphous Ga₂Si₂O₇", "formula": "Ga22O77Si22", "method": "Quenched from the melt with the learned potential PET-MAD, which also gave the vibrations, and relaxed with its cell in r²SCAN (our DFT code). The gap with vibrations is from one snapshot, so its difference from the gap at rest is noisy. A gap is at Γ. It passes over one filled level for every 20 anions, and up to as many empty ones that are spread over fewer than ten atoms. The optical permittivity is from r²SCAN in VASP.", "check_against_measurements": {"summary": "This method failed its check, against internal photoemission from one group on 12 channels and photoemission from seven groups on silicon. Between channels, a change in the insulator's conduction edge over the channel's valence edge was 0.68 eV off (root mean square), where 0.5 was allowed and predicting no change gives 0.70. A change of insulator was 0.69 eV off for electrons, against 0.64, and 0.87 for holes, against 0.92. Without silica, both were about twice as far off as predicting no change. Against internal photoemission, the conduction edges of insulators other than silica lay 0.5 eV too low on silicon, on average, and 0.5 eV too high on germanium. Barriers for holes were 0.7 eV too high on average, and Al₂O₃'s and HfO₂'s on silicon 0.9 to 2.3 eV too high. Nine of the alloy channels weren't compared, SiGe among them. The channel's gap, which the barrier for electrons subtracts, is unchecked, as are the density, the permittivity and the bonds.", "properties": {}}, "caveats": ["By our own rule, a cell is partly crystallised if its cations' strongest Bragg peak is over half a perfect crystal's. Glassy ones have 0.15 to 0.4 of it, and some lie between.", "The hybrid's gaps of these glasses can miss those of real films by about 2 eV either way. Silica's is 9.9 eV against a measured 8.9 (Afanas'ev and Stesmans, 2000)."], "quench_ps": 13.8, "partly_crystallised": false, "density_g_cm3": 3.045, "optical_permittivity_zz": 2.395, "gap_ev": {"r2scan": 3.732, "hse06": 4.917, "dielectric_dependent_pbe0": 7.43, "dielectric_dependent_pbe0_with_vibrations": 6.958}, "cations": {"Ga": {"anions_around": 4.227, "median_bond_angstrom": 1.875}, "Si": {"anions_around": 4.0, "median_bond_angstrom": 1.616}}, "largest_force_left_ev_angstrom": 0.018, "structure_from_learned_potential": {"lattice_angstrom": [[12.26, 0.0, 0.0], [0.0, 12.26, 0.0], [0.0, 0.0, 12.26]], "sites_fractional": [["O", 0.8692, 0.1608, 0.0088], ["O", 0.7583, 0.1718, 0.7834], ["O", 0.5705, 0.0355, 0.7146], ["Si", 0.1331, 0.381, 0.7238], ["Si", 0.5244, 0.494, 0.139], ["Si", 0.6973, 0.2727, 0.8345], ["Ga", 0.896, 0.4502, 0.8254], ["O", 0.5865, 0.5504, 0.2388], ["O", 0.3494, 0.5883, 0.545], ["O", 0.7958, 0.939, 0.752], ["Si", 0.3501, 0.3342, 0.2592], ["Ga", 0.018, 0.6855, 0.3948], ["O", 0.0738, 0.1458, 0.8875], ["Si", 0.9116, 0.6008, 0.0198], ["O", 0.7775, 0.3719, 0.885], ["O", 0.1059, 0.8182, 0.0315], ["Ga", 0.327, 0.4698, 0.0299], ["O", 0.2332, 0.3468, 0.7995], ["Ga", 0.0679, 0.6466, 0.7471], ["O", 0.3167, 0.2228, 0.1972], ["O", 0.9473, 0.0043, 0.3921], ["Ga", 0.9915, 0.2345, 0.9802], ["Ga", 0.3921, 0.2519, 0.4926], ["O", 0.5026, 0.1687, 0.5661], ["Ga", 0.1252, 0.5493, 0.2319], ["O", 0.4068, 0.22, 0.7839], ["Ga", 0.2545, 0.8851, 0.05], ["O", 0.8344, 0.5054, 0.0816], ["O", 0.2274, 0.3853, 0.2743], ["O", 0.6198, 0.333, 0.7482], ["O", 0.0428, 0.2825, 0.7255], ["O", 0.7374, 0.6932, 0.2934], ["Ga", 0.9707, 0.8988, 0.4884], ["O", 0.2447, 0.5574, 0.9299], ["O", 0.3982, 0.3838, 0.9324], ["O", 0.1923, 0.9519, 0.9127], ["O", 0.4246, 0.0085, 0.2641], ["Ga", 0.8821, 0.4321, 0.2088], ["O", 0.2797, 0.8844, 0.3692], ["O", 0.4287, 0.3602, 0.5969], ["O", 0.1394, 0.7483, 0.8342], ["O", 0.2882, 0.7956, 0.5622], ["Ga", 0.997, 0.788, 0.1395], ["Si", 0.493, 0.0398, 0.6128], ["Si", 0.6414, 0.6293, 0.5536], ["Si", 0.2921, 0.6787, 0.6214], ["O", 0.0822, 0.4949, 0.7881], ["Si", 0.2141, 0.8665, 0.4798], ["O", 0.1356, 0.5791, 0.3869], ["O", 0.6412, 0.2424, 0.9543], ["O", 0.449, 0.5831, 0.0702], ["O", 0.2525, 0.5825, 0.16], ["Si", 0.3347, 0.2865, 0.8702], ["O", 0.9911, 0.3754, 0.9304], ["Si", 0.9232, 0.9518, 0.7367], ["Ga", 0.3849, 0.098, 0.1526], ["Si", 0.5674, 0.8462, 0.4597], ["O", 0.0955, 0.8086, 0.4545], ["O", 0.4885, 0.1184, 0.054], ["O", 0.1765, 0.1133, 0.7011], ["O", 0.3449, 0.6832, 0.7409], ["O", 0.79, 0.4844, 0.3101], ["O", 0.0896, 0.1984, 0.0927], ["Si", 0.8831, 0.5899, 0.6195], ["Ga", 0.5068, 0.265, 0.6905], ["O", 0.0394, 0.5724, 0.0463], ["O", 0.8142, 0.8963, 0.2535], ["O", 0.6919, 0.8636, 0.42], ["O", 0.3636, 0.0224, 0.6373], ["O", 0.6469, 0.0252, 0.9364], ["O", 0.574, 0.7431, 0.5423], ["Si", 0.0635, 0.1536, 0.7537], ["O", 0.5782, 0.5547, 0.6412], ["O", 0.5251, 0.9556, 0.5167], ["O", 0.6063, 0.4364, 0.0595], ["Si", 0.3888, 0.8882, 0.295], ["Ga", 0.4539, 0.5014, 0.5936], ["O", 0.1947, 0.3949, 0.0484], ["O", 0.9391, 0.6802, 0.6964], ["Ga", 0.2809, 0.6871, 0.8719], ["O", 0.0303, 0.4211, 0.2191], ["O", 0.8112, 0.3059, 0.1475], ["O", 0.1576, 0.4099, 0.5985], ["O", 0.2694, 0.1774, 0.5157], ["O", 0.9623, 0.0789, 0.7219], ["Ga", 0.1102, 0.4776, 0.9537], ["Ga", 0.3486, 0.6856, 0.1199], ["O", 0.635, 0.5656, 0.4372], ["Si", 0.2499, 0.0768, 0.5976], ["Ga", 0.1168, 0.5259, 0.5226], ["Ga", 0.7379, 0.3861, 0.0317], ["Ga", 0.1856, 0.1051, 0.9898], ["O", 0.0318, 0.6791, 0.2433], ["O", 0.01, 0.9247, 0.1956], ["O", 0.8923, 0.584, 0.8914], ["Si", 0.0964, 0.86, 0.902], ["Ga", 0.1462, 0.3153, 0.1666], ["O", 0.3491, 0.8215, 0.1826], ["O", 0.1629, 0.6367, 0.6271], ["Si", 0.6116, 0.1221, 0.015], ["O", 0.7686, 0.6422, 0.5814], ["O", 0.4863, 0.8211, 0.3564], ["O", 0.9872, 0.9004, 0.846], ["O", 0.2599, 0.0239, 0.0983], ["O", 0.876, 0.4726, 0.6797], ["Ga", 0.6951, 0.0354, 0.7973], ["Si", 0.6913, 0.5707, 0.3179], ["O", 0.9698, 0.8904, 0.6309], ["O", 0.8881, 0.7219, 0.0641], ["O", 0.3288, 0.7672, 0.9884], ["Si", 0.8138, 0.1681, 0.1273], ["O", 0.8925, 0.7789, 0.4161], ["O", 0.1805, 0.9811, 0.5349], ["Si", 0.9156, 0.9848, 0.2654], ["Si", 0.7814, 0.8064, 0.3433], ["O", 0.4218, 0.4128, 0.1745], ["O", 0.6895, 0.1282, 0.1247], ["O", 0.2876, 0.1998, 0.9545], ["O", 0.8805, 0.1053, 0.2212], ["O", 0.4206, 0.3208, 0.3679], ["O", 0.9683, 0.5784, 0.511]]}, "structure_after_r2scan": {"lattice_angstrom": [[12.228, 0.157, -0.213], [0.157, 12.046, 0.013], [-0.213, 0.013, 12.532]], "sites_fractional": [["O", 0.8764, 0.1632, 0.0066], ["O", 0.7295, 0.1641, 0.7842], ["O", 0.5608, 0.0007, 0.7219], ["Si", 0.1337, 0.3796, 0.7237], ["Si", 0.5327, 0.4855, 0.1456], ["Si", 0.6833, 0.2699, 0.8439], ["Ga", 0.8808, 0.4534, 0.8268], ["O", 0.5987, 0.5602, 0.2295], ["O", 0.3514, 0.5821, 0.5584], ["O", 0.7921, 0.9356, 0.7572], ["Si", 0.3629, 0.3379, 0.2664], ["Ga", 0.0078, 0.6841, 0.3925], ["O", 0.074, 0.1497, 0.8831], ["Si", 0.9001, 0.6121, 0.003], ["O", 0.7739, 0.3631, 0.8892], ["O", 0.1031, 0.8257, 0.035], ["Ga", 0.3414, 0.4665, 0.9929], ["O", 0.2356, 0.335, 0.7969], ["Ga", 0.0779, 0.6518, 0.7491], ["O", 0.314, 0.2341, 0.1955], ["O", 0.9532, 0.0098, 0.3948], ["Ga", 0.9937, 0.2411, 0.975], ["Ga", 0.3846, 0.2411, 0.5047], ["O", 0.4979, 0.1534, 0.5785], ["Ga", 0.1392, 0.5446, 0.2513], ["O", 0.4079, 0.1972, 0.7807], ["Ga", 0.2541, 0.8855, 0.0573], ["O", 0.8448, 0.5104, 0.0762], ["O", 0.2482, 0.4115, 0.2618], ["O", 0.6036, 0.3392, 0.7615], ["O", 0.0412, 0.2841, 0.7214], ["O", 0.7421, 0.7056, 0.2826], ["Ga", 0.9705, 0.9022, 0.492], ["O", 0.2549, 0.5646, 0.9138], ["O", 0.4131, 0.3695, 0.9141], ["O", 0.1929, 0.9544, 0.918], ["O", 0.4136, 0.0132, 0.2725], ["Ga", 0.8996, 0.4392, 0.201], ["O", 0.2668, 0.8853, 0.3614], ["O", 0.4228, 0.3514, 0.6048], ["O", 0.1443, 0.7555, 0.8372], ["O", 0.2927, 0.7915, 0.5481], ["Ga", 0.999, 0.7766, 0.1401], ["Si", 0.4839, 0.0217, 0.6211], ["Si", 0.649, 0.6223, 0.5428], ["Si", 0.2971, 0.6833, 0.6232], ["O", 0.0911, 0.497, 0.7862], ["Si", 0.2091, 0.8631, 0.4714], ["O", 0.1318, 0.5772, 0.3978], ["O", 0.6324, 0.2383, 0.9588], ["O", 0.4323, 0.561, 0.0817], ["O", 0.2203, 0.6286, 0.1689], ["Si", 0.3401, 0.2708, 0.8624], ["O", 0.9909, 0.3832, 0.9233], ["Si", 0.9171, 0.9538, 0.7373], ["Ga", 0.3833, 0.1004, 0.1559], ["Si", 0.5579, 0.8393, 0.4579], ["O", 0.0905, 0.8042, 0.4536], ["O", 0.4959, 0.1173, 0.0731], ["O", 0.1651, 0.1002, 0.7008], ["O", 0.3507, 0.703, 0.74], ["O", 0.8084, 0.4937, 0.2983], ["O", 0.1018, 0.2094, 0.0801], ["Si", 0.8855, 0.5945, 0.6267], ["Ga", 0.5063, 0.2539, 0.696], ["O", 0.0327, 0.5953, 0.0026], ["O", 0.8042, 0.9173, 0.2649], ["O", 0.6797, 0.8617, 0.4188], ["O", 0.354, 0.0092, 0.6415], ["O", 0.6404, 0.0179, 0.9447], ["O", 0.5682, 0.7314, 0.5353], ["Si", 0.057, 0.153, 0.7524], ["O", 0.5944, 0.533, 0.6187], ["O", 0.5108, 0.9454, 0.519], ["O", 0.6101, 0.4409, 0.0563], ["Si", 0.3784, 0.8894, 0.2948], ["Ga", 0.4604, 0.4911, 0.5964], ["O", 0.2101, 0.4096, 0.0385], ["O", 0.9423, 0.6812, 0.7077], ["Ga", 0.2911, 0.7014, 0.8685], ["O", 0.0481, 0.4222, 0.2063], ["O", 0.8223, 0.311, 0.1431], ["O", 0.1592, 0.4099, 0.6026], ["O", 0.2596, 0.1743, 0.5265], ["O", 0.9495, 0.085, 0.7249], ["Ga", 0.1134, 0.486, 0.9445], ["Ga", 0.3407, 0.6817, 0.1214], ["O", 0.6588, 0.5696, 0.4251], ["Si", 0.24, 0.0684, 0.6009], ["Ga", 0.1162, 0.5317, 0.5327], ["Ga", 0.7459, 0.3968, 0.0318], ["Ga", 0.1883, 0.1067, 0.9847], ["O", 0.0144, 0.6626, 0.2458], ["O", 0.006, 0.9082, 0.2104], ["O", 0.8463, 0.5862, 0.8876], ["Si", 0.0958, 0.8641, 0.9068], ["Ga", 0.17, 0.3223, 0.1529], ["O", 0.3473, 0.8246, 0.1812], ["O", 0.1679, 0.6443, 0.632], ["Si", 0.6136, 0.1188, 0.0231], ["O", 0.7698, 0.6495, 0.5871], ["O", 0.475, 0.8159, 0.3562], ["O", 0.9873, 0.9054, 0.8451], ["O", 0.2601, 0.0289, 0.0992], ["O", 0.877, 0.4737, 0.6832], ["Ga", 0.6829, 0.0215, 0.8073], ["Si", 0.7062, 0.5795, 0.3071], ["O", 0.9625, 0.8951, 0.6316], ["O", 0.8829, 0.7317, 0.0573], ["O", 0.3324, 0.7675, 0.9932], ["Si", 0.8264, 0.1712, 0.1238], ["O", 0.8864, 0.7852, 0.4189], ["O", 0.1726, 0.9767, 0.5304], ["Si", 0.919, 0.9864, 0.2708], ["Si", 0.7755, 0.8178, 0.3437], ["O", 0.4618, 0.3923, 0.2025], ["O", 0.704, 0.1273, 0.1231], ["O", 0.2971, 0.1943, 0.9544], ["O", 0.8992, 0.1086, 0.2158], ["O", 0.4118, 0.3059, 0.3818], ["O", 0.968, 0.5844, 0.5213]]}, "run_times": ["r²SCAN and HSE06 on the channel's crystal in our DFT code (8 atoms): 279 s on 16 vCPUs (AMD EPYC).", "melt, quench and vibrations of the glass with PET-MAD, 6 runs (121 atoms): 2,472 to 2,570 s each on 4 vCPUs (AMD EPYC).", "r²SCAN relaxation of the glass in our DFT code, 6 runs (121 atoms): 271 to 536 s each on 16 vCPUs (AMD EPYC, Intel Xeon).", "levels of the glass in our DFT code, once with HSE06 and twice with dielectric-dependent PBE0, 6 runs (121 atoms): 306 to 722 s each on 16 vCPUs (AMD EPYC).", "melt and quench of the insulator on the channel with PET-MAD, 10 runs (265 atoms): 557 to 1,673 s each on 16 vCPUs (AMD EPYC, Intel Xeon).", "r²SCAN relaxation of the stack in our DFT code, 10 runs (265 atoms): 270 to 821 s each on 16 vCPUs (AMD EPYC, Intel Xeon)."]}